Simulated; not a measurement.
{"formula": "FeNiP4", "space_group": "P2/m", "property": "magnetic ground state among collinear orders", "method": {"name": "r²SCAN", "program": "dft", "known_error": "On metals of V to Ni other than oxides and halides in our tests, it told rightly whether a magnet has a net moment or is an antiferromagnet in 82 of 96, made strong magnets' net moments 14% too large on average, and gave moments to 13 of 22 that have no magnetic order. Its competing phases and elements may have used any of our builds. Put on one zero, their energies agreed within 0.13 meV per atom in nine of ten, but about one magnetic run in fifty ended in another state."}, "notes": ["The moments are spins alone, and a site's is that within a sphere whose radius is about 0.4 of its atom's shortest bond.", "r²SCAN puts the magnetic metals Cr, Fe and Co too low in energy beside many of their compounds, so one that has been made can seem unstable, most of all where that element is among its competing phases.", "Plain r²SCAN's moments in the antiferromagnetic metals that we tested were about right where the measured ones are large, but 1 to 2 μB too high where those are about 2 μB or less. Plain r²SCAN also gives moments, small or large, to many metals that have no magnetic order."], "caution": "Some of these results are doubtful; see the notes after them.", "structure": {"cell": {"a": 4.757, "b": 3.006, "c": 5.565, "beta": 90.17}, "sites": [["Fe", "1a", 0, 0, 0], ["Ni", "1h", 0.5, 0.5, 0.5], ["P", "2m", 0.175, 0, 0.3687], ["P", "2n", 0.3187, 0.5, 0.876]], "relaxed_in": "r²SCAN", "starting_structure": "a calculated one from the Open Quantum Materials Database"}, "values": {"magnetic_order": "antiferromagnetic", "kind_of_order_is_decided_in_this_method": false, "net_moment_μB_per_formula_unit": 0.0, "site_moments_μB": {"Fe": [0.79, -0.79]}, "list_of_orders": [{"order": "spins opposed in none of the Fe–Fe pairs at 3.01 Å, none at 4.76 Å and half at 5.56 Å", "energy_meV_per_magnetic_atom": -2.4}, {"order": "the ground state's order (spins opposed in none of the Fe–Fe pairs at 3.01 Å, none at 4.76 Å and all at 5.56 Å)", "energy_meV_per_magnetic_atom": -1.8}, {"order": "spins opposed in none of the Fe–Fe pairs at 3.01 Å, half at 4.76 Å and all at 5.56 Å", "energy_meV_per_magnetic_atom": -1.7}, {"order": "parallel spins", "energy_meV_per_magnetic_atom": 0}, {"order": "spins opposed in all of the Fe–Fe pairs at 3.01 Å, none at 4.76 Å and none at 5.56 Å", "energy_meV_per_magnetic_atom": 121}]}, "ground_state": {"method": "r²SCAN", "program": "dft", "energy_above_hull_meV_per_atom": 15}, "notes_on_the_results": {"notes": ["By their coarse meshes of k-points, the list's energies can be several meV off.", "The magnetic order is undecided, since the lowest states are too close to rank with confidence. One of them has a net moment of 0.6 μB per formula unit, and the values are for another. Spins are parallel out to 4.76 Å, and opposed in all of the Fe–Fe pairs at 5.56 Å and in none at 5.63 Å. The spins form alternating (001) layers, 5.6 Å apart.", "This is the lowest state found from 18 collinear starts. The list's distances and energies, per Fe, are from rougher runs with fewer k-points, on the structure relaxed from parallel spins. With the full k-points, and relaxed only where that promised a gain, this state lies 3.5 meV per Fe below parallel spins. Relaxing this order promised next to no gain, so its structure is the one to which the parallel start relaxed. The order that is lowest in the list ends 1.6 meV per Fe above this one. The list leaves out further states, from +1.1 up."]}}